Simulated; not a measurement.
{"formula": "Au2SnF8", "space_group": "P-1", "property": "band gap", "method": {"name": "HSE06, without phonons or spin–orbit coupling, but for the values that name the coupling", "program": "dft", "known_error": "In our one test on a compound with trivalent Cu, Ag or Au, the mixed-valent AgO, HSE06's gap was a few tenths of an eV narrower than the measured one, though it often overstates other metals' gaps between d levels."}, "notes": ["If this gap lies between the filled and the empty d levels of Au, excitations within that shell can absorb light far below it.", "The change that spin–orbit coupling makes to the gap is from HSE06 made self-consistent with it.", "Coordinates of k are in the reciprocal axes of the conventional cell."], "values": {"band_gap_eV": 3.11, "gap_type": "indirect, but nearly direct", "valence_top_at": "zone-boundary point k = (0.5, 0, 0)", "conduction_bottom_at": "Γ", "least_direct_gap_eV": 3.14, "least_direct_gap_at": "zone-boundary point k = (0.5, 0, −0.5)", "band_gap_with_spin_orbit_eV": 3.03, "least_direct_gap_with_spin_orbit_eV": 3.06}, "structure": {"cell": {"a": 5.031, "b": 5.66, "c": 6.013, "alpha": 93.98, "beta": 107.46, "gamma": 104}, "sites": [["Au", "2i", 0.244, 0.6529, 0.582], ["Sn", "1a", 0, 0, 0], ["F", "2i", 0.1958, 0.7604, 0.8882], ["F", "2i", 0.2004, 0.2378, 0.8541], ["F", "2i", 0.3129, 0.5629, 0.2979], ["F", "2i", 0.3356, 0.0833, 0.3023]], "relaxed_in": "r²SCAN+rVV10", "starting_structure": "a calculated one from the Alexandria database"}, "ground_state": {"method": "r²SCAN+rVV10", "program": "dft", "energy_above_hull_meV_per_atom": 23, "band_gap_eV": 1.93, "band_gap_with_spin_orbit_eV": 1.81, "magnetic_order": "none"}, "notes_on_the_results": {"notes": ["In hindsight, the test on AgO probably shows no error of HSE06's."]}, "run_times": {"this_property": ["HSE06 single point with band energies, 2 runs (11 atoms): 26 s (36 k-points, bands at 2 k-points) and 68 s (75 k-points, bands at 6 k-points) on 16 vCPUs (AMD EPYC).", "HSE06+SOC single point with band energies (11 atoms, 36 k-points, bands at 2 k-points): 2.4 min on 16 vCPUs (AMD EPYC).", "Together these used 63 vCPU-minutes."]}}